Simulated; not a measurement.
{"property": "adsorption energy", "adsorbate": "NO", "adsorbate_name": "nitric oxide", "adsorbate_formula": "NO", "surface": "bare hexagonal La₂O₃(0001)", "series": ["Adsorption of light diatomic gases on bare hexagonal La₂O₃(0001), changing the molecule", "Adsorption of NO on bare oxides, changing the oxide"], "definition": "The energy of the slab with one adsorbate, less those of the relaxed clean slab and the free adsorbate, so that a negative one means binding. It has no zero-point, thermal or spin–orbit term.", "method": "Plane-wave PAW DFT, with a dipole correction and Gaussian smearing of 0.01 eV, extrapolated to none. r²SCAN+rVV10 relaxed the slabs at a cutoff of 570 eV with the Γ point. rev-vdW-DF2, RPBE-D3, HSE06-D3 and ωB97M-V are self-consistent single points on those structures, at 510 eV (570 for ωB97M-V). D3 is the dftd3 library's, with zero damping for RPBE and Becke–Johnson damping for HSE06. The free adsorbate is in a box, at Γ. The DFT code's cutoffs are the middle of a smooth edge, and its single points have its search for lower electronic states. Its runs with the adsorbate are spin-polarised, with the total moment held.", "slab": "The slab was cut from the bulk crystal, with 2 layers of five planes, of which the lowest is held. Its back is bare and relaxed. Its cell has 54 O and 36 La, and one adsorbate on one side, which is 0.83 per nm².", "search": "The learned potential PET-MAD with D3 proposed poses from 80 starts and 24 further moves. DFT took a few steps in 11 trials, and went on to relax 6. The search was for the whole molecule, and didn't look for its reactions, whose products may lie much lower. Starts were put in contact, so a barrier may lie between the gas and a structure here.", "known_errors": "Against 25 measured energies of small molecules on bare MgO, TiO₂ and ZnO, r²SCAN+rVV10 passed our check. It missed them by 0.12 eV on average (20% of their mean), always binding too strongly, and changes between like cases by 0.08 eV (23%). The other methods' errors in the energies were 9% in rev-vdW-DF2, 17% in RPBE-D3, 24% in HSE06-D3 and 19% in ωB97M-V. None of those adsorbates was a radical or a reactive fragment, so this case counts as unchecked. In 76 adsorptions of molecules on silicon and, less often, its oxide and nitride, mostly weak ones, the mean differences from our values corrected to CCSD(T) were 8% (0.05 eV) for r²SCAN+rVV10, 10% for rev-vdW-DF2, 12% for ωB97M-V, 15% for RPBE-D3 and 17% for HSE06-D3. In 70 random cases, two searches that were at least as thorough as this one differed by over 0.05 eV in five (by up to 1.2 eV, or about 50%), and in a sixth only one of them found a minimum with the molecule whole. So a lower structure is missed in a few per cent or more. In 25 cases, 1.3 to 2 times the area moved the energy by 0.02 eV on average (1%), and 0.19 at most. In 27 cases on nine crystalline faces, a slab half as thick again moved it by 0.01 eV on average (1%) and 0.08 at most, but on rutile TiO₂(110) the thickness moved it by up to 0.3 eV (12%).", "adsorption_energy_eV": {"r²SCAN+rVV10": -0.4, "rev-vdW-DF2": -0.37, "RPBE-D3": -0.23, "HSE06-D3": -0.26, "ωB97M-V": -0.13}, "agreement": "The 5 functionals agree on the sign. They span 0.27 eV, or 68% of r²SCAN+rVV10's value.", "in_r²SCAN+rVV10": {"geometry": {"about": "A bond here is a distance within 0.4 Å of the sum of two covalent radii, or 0.3 Å with H.", "binding": "Its N is bonded to 1 La of the surface.", "bonds_to_the_surface": {"adsorbate N to surface La (which had bonds to 6 O)": {"ang": [2.77], "bond_index_ICOBI": [0.23]}}, "height_of_its_lowest_N_over_the_outermost_O_ang": 1.68, "its_most_changed_bonds_free_and_adsorbed_ang": {"N–O": [[1.146, 1.158]]}, "largest_move_in_the_slab_but_for_H_ang": {"O": 0.07}, "shortest_distance_to_its_periodic_images_ang": 11.3}, "parts_of_the_energy_eV": {"straining_the_slab": 0.05, "straining_the_adsorbate": 0.01, "joining_the_two_in_those_shapes": -0.46}, "rVV10's_term_within_the_whole_eV": -0.12, "bader_charges_e": {"net_on_the_adsorbate's_atoms": -0.16, "at_its_closest_bonds_before_and_after": {"adsorbate N": [0.45, 0.29], "surface La (which had bonds to 6 O)": [2.09, 2.1]}}, "dipole_of_the_free_adsorbate_debye": 0.18, "shift_of_the_vacuum_level_on_adsorption_eV": 0.13, "moments_muB": {"free_adsorbate": 1.0, "clean_slab": 0.0, "slab_with_the_adsorbate": 1.0, "of_which_on_the_adsorbate_by_hirshfeld": 0.93}, "vibrations": {"about": "Harmonic and unscaled. The slab is fixed. Modes against the surface are rough, and those under 100 cm⁻¹ aren't listed.", "free_per_cm": [1957], "adsorbed_per_cm": [1826, 344, 133], "change_of_zero_point_energy_on_adsorption_eV": 0.03}, "other_relaxed_structures": [{"binding": "It is split into NO (with O from the slab, bonded to the surface's La) and O (bonded to the surface's La). Within the adsorbate 1 N–O bond opened. Within the slab 3 La–O bonds opened.", "energy_from_the_same_zero_eV": -0.4}], "structure": {"about": "In Å, from the slab's nearest atom, with z along the outward normal.", "cell_ang": [[11.786, 0.0, 0.0], [-5.893, 10.207, 0.0], [0.0, 0.0, 27.0]], "adsorbate": ["N 1.47 0.40 1.67", "O 0.94 0.55 2.69"], "nearest_atoms_of_the_slab": ["O 0.00 0.00 0.00", "La 2.04 -1.12 -0.58", "O 4.04 0.01 -0.06", "La 0.07 2.30 -0.59", "O 2.04 3.43 -0.01", "O 2.01 1.14 -2.09", "La 4.00 2.29 -0.60", "O 2.03 -3.38 0.01", "La -1.94 -1.15 -0.63", "O -1.89 3.42 0.00"]}}, "orbital_levels_from_the_vacuum_eV": {"about": "A thin slab's edges differ from a thick crystal's, and may be those of either face. An empty level within 1.2 eV of the vacuum is left out.", "r²SCAN+rVV10": {"clean_slab_over_the_whole_zone": {"highest_filled": -5.74, "lowest_empty": -1.34}, "free_adsorbate": {"highest_filled": -4.91, "lowest_empty": -3.91}, "clean_slab_on_the_mesh": {"highest_filled": -5.81, "lowest_empty": -1.34}, "with_the_adsorbate_on_the_mesh": {"highest_filled": -4.96, "lowest_empty": -3.3, "shares_of_those_on_the_adsorbate": [0.91, 0.84]}}, "HSE06": {"clean_slab_over_the_whole_zone": {"highest_filled": -6.36}, "free_adsorbate": {"highest_filled": -5.95, "lowest_empty": -3.13}, "clean_slab_on_the_mesh": {"highest_filled": -6.44}, "with_the_adsorbate_on_the_mesh": {"highest_filled": -5.95, "lowest_empty": -2.67, "shares_of_those_on_the_adsorbate": [0.87, 0.86]}}}, "runs_below": "They are those on the slab with its adsorbate, and any that ran out of memory. The references' had like inputs, and are left out with their warnings. The first steps were stopped after six on purpose, which the DFT code can call a failure.", "run_times": ["search for poses with the learned potential PET-MAD-S 1.6.0 and D3 (92 atoms): 439 s on 16 vCPUs (Intel Xeon).", "r²SCAN+rVV10 first steps from several poses in the DFT code, 3 runs (92 atoms): 529 to 1,175 s each on 8 vCPUs (Intel Xeon).", "r²SCAN+rVV10 relaxation, 6 runs (92 atoms): 159 to 1,109 s each on 8 vCPUs (AMD EPYC, Intel Xeon).", "r²SCAN+rVV10 forces at displaced structures, for vibrations, in the DFT code (92 atoms): 1,278 s on 8 vCPUs (Intel Xeon).", "r²SCAN+rVV10 single point, 2 runs (92 atoms): 364 to 934 s each on 8 vCPUs (Intel Xeon).", "rev-vdW-DF2 and RPBE single points (92 atoms): 216 s on 8 vCPUs (AMD EPYC).", "HSE06 single point (92 atoms): 1,522 s on 8 vCPUs (Intel Xeon).", "run in the DFT code that needed more memory: 1,445 s on 8 vCPUs (Intel Xeon).", "ωB97M-V single point (92 atoms): 2,860 s on 16 vCPUs (AMD EPYC)."]}